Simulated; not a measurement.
{"formula": "Cr2MnFeAl2", "space_group": "P4mm", "property": "altermagnetism and spin splitting", "method": {"name": "r²SCAN", "program": "dft", "known_error": "Its classing of a given order agreed with a second analysis for all 137 antiferromagnets in our tests, so it is as sure as the calculated order and structure."}, "notes": ["The remaining notes are on the crystal's structure and ground state.", "r²SCAN puts the magnetic metals Cr, Fe and Co too low in energy beside many of their compounds, so one that has been made can seem unstable, most of all where that element is among its competing phases.", "r²SCAN can give a metal moments that are too large, or that the real one lacks, and can choose the wrong order.", "r²SCAN's large moments on Cr made several metals' volumes over 5% too large in our tests."], "caution": "The crystal's structure or ground state is in some doubt; see the notes after the results.", "values": {"is_altermagnet": false, "largest_spin_moment_within_a_sphere_μB": 3.62}, "structure": {"cell": {"a": 2.963, "c": 9.344}, "sites": [["Cr", "1a", 0, 0, 0], ["Cr", "1a", 0, 0, 0.3427], ["Mn", "1b", 0.5, 0.5, 0.5209], ["Fe", "1b", 0.5, 0.5, 0.8491], ["Al", "1a", 0, 0, 0.6993], ["Al", "1b", 0.5, 0.5, 0.1687]], "relaxed_in": "r²SCAN", "starting_structure": "a calculated one, made by putting other elements into a structure from the Materials Project or the Crystallography Open Database and relaxing it with the learned potential PET-OMat"}, "ground_state": {"method": "r²SCAN", "program": "dft", "energy_above_hull_meV_per_atom": 133, "magnetic_order": "antiferromagnetic"}, "notes_on_the_results": {"notes": ["In the calculated order, spins are opposed in half of the Cr1–Fe pairs at 2.53 Å and in half of the Cr2–Mn pairs at 2.68 Å. An element's sites are numbered as they come in the structure. The real crystal's pattern can be another.", "It isn't an altermagnet, since a translation takes one spin's atoms to the other's, which makes the two spins' bands the same at every k-point. None of the orders that were searched is one.", "The remaining notes are on the crystal's structure and ground state.", "In its magnetic order, a distortion strains the crystal by up to 0.9%, which is averaged out in the structure that is given."]}}